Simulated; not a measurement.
{"formula": "SrHgSn", "space_group": "P6_3mc", "property": "Bader charges", "method": {"name": "r²SCAN, with Bader's analysis of the density", "program": "our DFT code", "known_error": "In our tests on over 100 crystals, our DFT code's and VASP's mean charges of an element differed by 0.01 e in the median, and by about 0.3 e at most, in perchlorates, where our DFT code's match a calculation with all the electrons."}, "notes": ["A Bader charge is not an oxidation state: in a salt it's usually smaller, and in an alloy it also counts how the atoms share the space.", "Our own script averages the atoms' charges, and gives any maximum of the density on a bond between two like atoms of a non-metal or metalloid to those atoms.", "Electrons between the atoms, as in an electride, count as an atom's unless the density has a maximum there.", "The values leave out spin–orbit coupling."], "caution": "The crystal's structure or ground state is in some doubt; see the notes after the results.", "values": {"mean_charges_e": {"Sr": 1.39, "Hg": -0.8, "Sn": -0.6}, "mean_basin_volumes_Å3": {"Sr": 20.4, "Hg": 32.5, "Sn": 35.1}}, "structure": {"cell": {"a": 4.932, "c": 8.345}, "sites": [["Sr", "2a", 0, 0, 0], ["Hg", "2b", "1/3", "2/3", 0.2046], ["Sn", "2b", "1/3", "2/3", 0.7825]], "relaxed_in": "r²SCAN", "starting_structure": "a calculated one from the Materials Project"}, "ground_state": {"method": "r²SCAN", "program": "our DFT code", "energy_above_hull_meV_per_atom": 0, "magnetic_order": "none"}, "notes_on_the_results": {"notes": ["The remaining notes are on the crystal's structure and ground state.", "Learned potentials relaxed some other structures of this formula and put them higher, and DFT didn't calculate them, so one may still be lower."]}, "run_times": {"this_property": ["Our DFT code, r²SCAN single point with Bader charges (6 atoms, 600 k-points): 17 s on 4 vCPUs (AMD EPYC)."]}}